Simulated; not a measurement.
{"formula": "Ag6ZnAl", "space_group": "P4/mmm", "property": "Bader charges", "method": {"name": "r²SCAN, with Bader's analysis of the density", "program": "our DFT code", "known_error": "In our tests on over 100 crystals, our DFT code's and VASP's mean charges of an element differed by 0.01 e in the median, and by about 0.3 e at most, in perchlorates, where our DFT code's match a calculation with all the electrons."}, "notes": ["Sites are numbered by element in the order of the structure's list, and are given only where an element's atoms differ by 0.05 e or more.", "A Bader charge is not an oxidation state: in a salt it's usually smaller, and in an alloy it also counts how the atoms share the space.", "Our own script averages the atoms' charges, and gives any maximum of the density on a bond between two like atoms of a non-metal or metalloid to those atoms.", "Electrons between the atoms, as in an electride, count as an atom's unless the density has a maximum there."], "caution": "The crystal's structure or ground state is in some doubt; see the notes after the results.", "structure": {"cell": {"a": 4.05, "c": 8.089}, "sites": [["Ag", "1a", 0, 0, 0], ["Ag", "1b", 0, 0, 0.5], ["Ag", "4i", 0, 0.5, 0.2499], ["Zn", "1c", 0.5, 0.5, 0], ["Al", "1d", 0.5, 0.5, 0.5]], "relaxed_in": "r²SCAN", "starting_structure": "a calculated one from the Alexandria database"}, "values": {"mean_charges_e": {"Ag": -0.22, "Zn": 0.32, "Al": 1.01}, "charges_of_unlike_sites_e": {"Ag1": -0.12, "Ag2": -0.33, "Ag3": -0.22}, "mean_basin_volumes_Å3": {"Ag": 17.8, "Zn": 13.9, "Al": 11.9}}, "ground_state": {"method": "r²SCAN", "program": "our DFT code", "energy_above_hull_meV_per_atom": 40, "magnetic_order": "none"}, "notes_on_the_results": {"notes": ["The remaining notes are on the crystal's structure and ground state.", "Another structure of this formula, one from OQMD in space group P-6m2, lies 8 meV per atom below the crystal."]}, "run_times": {"this_property": ["Our DFT code, r²SCAN single point with Bader charges (8 atoms, 648 k-points): 18 s on 4 vCPUs (AMD EPYC)."]}}